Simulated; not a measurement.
{"formula": "Zr4ON3", "space_group": "Cmmm", "property": "optical response and colour of a metal", "method": {"name": "r²SCAN", "program": "dft", "known_error": "In our tests on 21 metals, its reflectance near 633 nm missed the measured one by 4 percentage points in the median, but by 19 to 28 in copper, TiN and AuAl₂, and in an earlier test by 38 in VN."}, "notes": ["The spectrum is that of independent particles, without local fields or spin–orbit coupling. The free electrons' damping isn't calculated, but taken as 0.1 eV. The transitions between bands are smeared by 0.1 eV, and their lifetimes, which would smooth peaks and dips, are left out.", "A reflectance is a flat surface's at normal incidence, and the colour is that of its mirror reflection in daylight. They and ε are means over polarisations. The film is free-standing and has that mean ε, and the sunlight is AM1.5G. The sphere is far smaller than the wavelength, and a value for a range is a mean over photon energy.", "The lowest plasmon is taken as the first energy at which ε₁ rises through zero with an ε₂ under 2, or under 5 if that zero is sharp. The strongest peak of energy loss can lie far higher."], "structure": {"cell": {"a": 6.481, "b": 9.189, "c": 3.252}, "sites": [["Zr", "4g", 0.2345, 0, 0], ["Zr", "4j", 0, 0.2413, 0.5], ["O", "2c", 0.5, 0, 0.5], ["N", "2d", 0, 0, 0.5], ["N", "4e", 0.25, 0.25, 0]], "relaxed_in": "r²SCAN", "starting_structure": "a calculated one from the Alexandria database"}, "values": {"unscreened_plasma_energy_of_free_electrons_eV": 6.0, "least_unscreened_plasma_energy_over_polarisations_eV": 4.79, "polarisation_of_plasmon_and_onset": "along c", "lowest_plasmon_eV": 3.86, "interband_onset_eV": null, "width_of_clear_window_above_plasmon_eV": 0.0, "reflectance_percent": {"450 nm": 72, "550 nm": 81, "633 nm": 83, "650 nm": 83}, "permittivity_at_633_nm": {"ε1": -19, "ε2": 11}, "interband_ε2": {"0.5 eV": 78, "0.75 eV": 51, "1 eV": 47, "1.25 eV": 34, "1.5 eV": 23, "2 eV": 9.6, "3 eV": 3.4, "5 eV": 2.0}, "plasmonic_quality_−ε1/ε2_at_633_nm": 1.8, "colour_CIELAB": {"L*": 92, "a*": -1, "b*": 6, "C*": 6}, "sunlight_absorbed_by_an_opaque_piece_percent": 21, "daylight_through_a_10_nm_film_percent": 37, "width_of_hyperbolic_range_eV": 0.0, "absorption_of_a_small_sphere_in_water_um2_per_um3": {"400 to 700 nm": 30, "700 to 1350 nm": 2.3}, "mean_interband_ε2_from_800_to_2500_nm": 43}, "ground_state": {"method": "r²SCAN", "program": "dft", "energy_above_hull_meV_per_atom": 78, "magnetic_order": "none"}, "notes_on_the_results": {"notes": ["The free electrons' plasma energy is 6.00 eV (4.8 along a, 5.8 along b and 7.2 along c). The plasmon is given for light polarised along c, where the crystal conducts best. With the transitions between bands, the lowest plasmon lies at 3.86 eV, where that polarisation's ε₁ rises through zero and ε₂, with the free electrons' part, is 1.4. By axis, the lowest plasmons are: none under 8 eV (a zero at 4.04 eV is too damped) along a, 4.00 eV along b and 3.86 eV along c.", "For light polarised along c, the ε₂ of the transitions between bands is already over 1 at 0.3 eV, the lowest energy that is looked at, so no onset is given. It is over 1 at the plasmon, so no clear window, in which it would stay under 1, opens there.", "At 633 nm, by axis, ε is −21 + 18i along a, −20 + 9.7i along b and −18 + 5.3i along c. Depending on the polarisation, it reflects 77% along a, 83% along b and 88% along c, a contrast of 11 points.", "Between 0.5 and 5 eV, a small sphere of it in water absorbs with its most prominent peak at 3.36 eV, where its cross-section for each volume is 131 μm² per μm³ and ε is −2.4 + 1.9i for the polarisation that absorbs most. The sphere's plasmon needs ε₁ near −3.5 and a small ε₂.", "From 3.86 eV to 4.03 eV, ε₁ is negative for one polarisation and positive for another. But to count as hyperbolic it has to be larger in size than ε₂ in both, and no such range is 0.05 eV wide. Within that stretch it comes nearest at 3.93 eV, where ε is −0.48 + 2.1i along a, −0.29 + 1.7i along b and 0.31 + 1.4i along c."]}, "run_times": {"this_property": ["r²SCAN single point with independent-particle optics (8 atoms, 600 k-points, 52 empty bands): 41 min on 4 vCPUs (AMD EPYC)."]}}